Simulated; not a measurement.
{"property": "adsorption energy", "adsorbate": "HBr", "adsorbate_name": "hydrogen bromide", "adsorbate_formula": "HBr", "surface": "bare C54-TiSi₂(001)", "series": ["Adsorption of the hydrides of Ge, As, Se and Br on bare C54-TiSi₂(001), changing the element", "Adsorption of the hydrogen halides on bare C54-TiSi₂(001), changing the halogen", "Adsorption of HBr on bare silicides and aluminides, changing the compound"], "definition": "The energy of the slab with one adsorbate, less those of the relaxed clean slab and the free adsorbate, so that a negative one means binding. It has no zero-point, thermal or spin–orbit term.", "method": "Plane-wave PAW DFT, with a dipole correction and Gaussian smearing of 0.2 eV, extrapolated to none. r²SCAN+rVV10 relaxed the slabs at a cutoff of 570 eV with a shifted 2×2 mesh, and their energies are single points with a Γ-centred 3×3 mesh. rev-vdW-DF2, vdW-DF2, optB88-vdW and RPBE each relaxed the lowest structure and its references again, with no search of its own (so a looser form may be lower in it) and with the slab scaled to its own lattice, at 510 eV (570 for vdW-DF2 and optB88-vdW). The free adsorbate is in a box, at Γ with 0.01 eV of smearing. The DFT code's cutoffs are the middle of a smooth edge, and its single points have its search for lower electronic states. The slab's runs have no spin.", "slab": "The slab was cut from the bulk crystal, with 4 atomic layers. The lowest 2 are held at the bulk's places. Its cell has 32 Ti and 64 Si, and one adsorbate on one side, which is 0.64 per nm².", "search": "The learned potential PET-MAD with D3 and another learned potential proposed poses from 208 starts and 24 further moves. DFT took a few steps in 17 trials, and went on to relax 8. The search was for the whole molecule, and didn't look for its reactions, whose products may lie much lower. Starts were put in contact, so a barrier may lie between the gas and a structure here.", "known_errors": "This sort of face wasn't checked against measurements. On others r²SCAN+rVV10 mostly bound small adsorbates too strongly, with mean errors of 23% for atoms, radicals and CO on bare metals, 31% for other molecules there and 41% on bare conducting compounds. Against the RPA on its own structures, on Cu, Ru, Mo and TiN, r²SCAN+rVV10 bound molecules more strongly by 0.42 eV on average (44%, in 38 cases), and atoms and radicals by 0.45 eV (12%, in 17). rev-vdW-DF2 did so by 21% and 13%. In 70 random cases, two searches that were at least as thorough as this one differed by over 0.05 eV in five (by up to 1.2 eV, or about 50%), and in a sixth only one of them found a minimum with the molecule whole. So a lower structure is missed in a few per cent or more. In 25 cases, 1.3 to 2 times the area moved the energy by 0.02 eV on average (1%), and 0.19 at most. On ten metallic faces two more held layers moved CO's and O's energies by 0.06 eV on average (2%), and by 0.13 at most.", "notes": ["This four-layer slab takes a slight (2×1) distortion, which is calculated and not a measured one.", "The energies here count from a higher, metastable form."], "adsorption_energy_eV": {"r²SCAN+rVV10": -0.59, "rev-vdW-DF2": -0.57, "vdW-DF2": null, "optB88-vdW": -0.6, "RPBE": -0.15}, "why_null": {"vdW-DF2": "The slab doesn't keep its form in that functional, where atoms of the clean one moved by up to 1.1 Å."}, "agreement": "The 4 functionals agree on the sign. They span 0.45 eV, or 76% of r²SCAN+rVV10's value.", "lower_product_from_another_start": {"about": "So in r²SCAN+rVV10 the whole adsorbate is at best metastable. The barrier to this wasn't calculated and may be high, and other products may lie lower.", "binding": "It is split into Br (bonded to the surface's Ti) and H (bonded to the surface's Si and Ti). Within the adsorbate 1 Br–H bond opened.", "energy_from_the_same_zero_eV": {"r²SCAN+rVV10": -2.46, "rev-vdW-DF2": -2.34, "vdW-DF2": null, "optB88-vdW": -2.4, "RPBE": -1.84}, "why_null": {"vdW-DF2": "The slab doesn't keep its form in that functional, where atoms of the clean one moved by up to 1.1 Å."}}, "in_r²SCAN+rVV10": {"geometry": {"about": "A bond here is a distance within 0.4 Å of the sum of two covalent radii, or 0.3 Å with H.", "binding": "Its Br is bonded to 1 Ti of the surface.", "bonds_to_the_surface": {"adsorbate Br to surface Ti": {"ang": [2.76], "bond_index_ICOBI": [0.28]}}, "height_of_its_lowest_Br_over_the_outermost_Si_and_Ti_ang": 2.8, "its_most_changed_bonds_free_and_adsorbed_ang": {"Br–H": [[1.418, 1.438]]}, "largest_move_in_the_slab_but_for_H_ang": {"Ti": 0.07}, "shortest_distance_to_its_periodic_images_ang": 11.34}, "parts_of_the_energy_eV": {"straining_the_slab": 0.02, "straining_the_adsorbate": 0.0, "joining_the_two_in_those_shapes": -0.61}, "rVV10's_term_within_the_whole_eV": -0.17, "bader_charges_e": {"net_on_the_adsorbate's_atoms": -0.03, "at_its_closest_bonds_before_and_after": {"adsorbate Br": [-0.13, -0.16], "surface Ti": [1.23, 1.27]}}, "dipole_of_the_free_adsorbate_debye": 0.83, "work_function_clean_and_covered_eV": [3.84, 3.58], "d_band_centre_of_the_clean_site_from_the_fermi_level_eV": {"Ti": 0.97}, "vibrations": {"about": "Harmonic and unscaled. The slab is fixed but for atoms bonded to the adsorbate (unless 6.5 or more times as heavy as their partner), so some modes are partly the slab's. The zero-point change is with all of it fixed. The adsorbed list has only modes with over 12% of their kinetic energy on the adsorbate, so it may lack the Br–Ti stretching against the surface, in which mostly the slab's lighter atom moves. Modes against the surface are rough, and those under 100 cm⁻¹ aren't listed.", "free_per_cm": [2640], "adsorbed_per_cm": [2420, 397, 161], "change_of_zero_point_energy_on_adsorption_eV": 0.03}, "structure": {"about": "In Å, from the slab's nearest atom, with z along the outward normal.", "cell_ang": [[12.547, 0.0, 0.0], [-1.763, 12.492, 0.0], [0.0, 0.0, 23.0]], "adsorbate": ["Br 0.13 0.09 2.76", "H -1.10 -0.51 3.19"], "nearest_atoms_of_the_slab": ["Ti 0.00 0.00 0.00", "Si 1.90 1.93 0.00", "Si -1.66 -2.35 -0.06", "Si -2.70 0.70 -0.07", "Si 2.77 -0.45 -0.01", "Si 0.86 -2.46 -0.08", "Si -0.86 2.70 0.01", "Ti -4.33 -1.65 -0.07", "Si -0.42 1.31 -2.15", "Si 0.52 -1.31 -2.19"]}}, "as_the_other_functionals_relaxed_it": {"rev-vdW-DF2": {"lattice_longer_by_percent": 0.6, "bond_from_its_Br_to_Ti_ang": 2.75}, "optB88-vdW": {"lattice_longer_by_percent": 1.0, "bond_from_its_Br_to_Ti_ang": 2.76}, "RPBE": {"lattice_longer_by_percent": 1.3, "bond_from_its_Br_to_Ti_ang": 2.89}}, "orbital_levels_from_the_vacuum_eV": {"about": "An empty level within 1.2 eV of the vacuum is left out.", "r²SCAN+rVV10": {"free_adsorbate": {"highest_filled": -7.74}}}, "runs_below": "They are those on the slab with its adsorbate, and any that ran out of memory. The references' had like inputs, and are left out with their warnings. The first steps were stopped after six on purpose, which the DFT code can call a failure.", "run_times": ["relaxations with a learned potential, and not DFT (98 atoms): 23 s on one shared H100.", "search for poses with the learned potential PET-MAD-S 1.6.0 and D3 (98 atoms): 489 s on 16 vCPUs (Intel Xeon).", "r²SCAN+rVV10 first steps from several poses in the DFT code, 5 runs (98 atoms): 309 to 603 s each on 8 vCPUs (AMD EPYC).", "r²SCAN+rVV10 relaxation, 6 runs (98 atoms): 187 to 443 s each on 8 vCPUs (AMD EPYC).", "r²SCAN+rVV10 forces at displaced structures, for vibrations, in the DFT code (98 atoms): 683 s on 8 vCPUs (AMD EPYC).", "run in the DFT code that needed more memory, 2 runs: 293 to 457 s each on 8 vCPUs (AMD EPYC).", "r²SCAN+rVV10 single point (98 atoms): 230 s on 16 vCPUs (AMD EPYC).", "r²SCAN+rVV10 single point (98 atoms): 385 s on 8 vCPUs (AMD EPYC).", "rev-vdW-DF2 relaxation, 2 runs (98 atoms): 1,141 to 1,175 s each on 8 vCPUs (Intel Xeon).", "rev-vdW-DF2 single point, 2 runs (98 atoms): 77 to 85 s each on 8 vCPUs (AMD EPYC).", "vdW-DF2 relaxation, 2 runs (98 atoms): 988 to 1,194 s each on 8 vCPUs (Intel Xeon).", "vdW-DF2 single point, 2 runs (98 atoms): 100 to 103 s each on 8 vCPUs (AMD EPYC).", "optB88-vdW relaxation, 2 runs (98 atoms): 387 to 560 s each on 8 vCPUs (Intel Xeon).", "optB88-vdW single point, 2 runs (98 atoms): 91 to 314 s each on 8 vCPUs (AMD EPYC, Intel Xeon).", "RPBE relaxation, 2 runs (98 atoms): 323 to 965 s each on 8 vCPUs (Intel Xeon).", "RPBE single point, 2 runs (98 atoms): 87 to 131 s each on 8 vCPUs (AMD EPYC, Intel Xeon)."]}